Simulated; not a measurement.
{"formula": "Hg2BeTe3", "space_group": "Cmc2_1", "property": "surface energy and band edges", "of": {"face": "(1 0 0)", "termination": "Hg, with Te at 0.10 Å beneath it as cut"}, "method": {"name": "r²SCAN+rVV10 on a slab, with HSE06 for the band edges that are marked so", "program": "dft", "known_error": "In our tests on ten faces, ionisation energies were on average 0.4 eV off in HSE06 and 0.8 in r²SCAN, and up to 1.1 and 1.7 too low (MgO), and seven faces' affinities 0.3 and 0.4 eV off on average, and up to 0.9 and 1.2; the surface energy is untested."}, "notes": ["The cut breaks 7.3 Hg–Te (2.84 Å) bonds per nm², for the two new faces together.", "The slab is bare and stoichiometric. A learned potential (PET-OMat) chose its cut and starting positions, from which r²SCAN+rVV10 relaxed it, with its middle held. A reconstruction may have been missed.", "The remaining notes are on the crystal's structure and ground state.", "Without spin–orbit coupling, a narrow gap in r²SCAN+rVV10 of a compound of Sb, Te, Hg or Tl can be too wide as well as too narrow.", "With spin–orbit coupling a gap in r²SCAN+rVV10 is usually too narrow, so it needn't be nearer the real one than the gap without."], "values": {"surface_energy_J_per_m2": 0.25, "ionisation_energy_eV": 5.07, "electron_affinity_eV": 4.26, "ionisation_energy_hse06_eV": 5.27, "electron_affinity_hse06_eV": 4.05, "gap_at_face_eV": 0.81, "tensile_surface_stress_averaged_over_directions_N_per_m": 0.3, "outer_atoms_move_out_from_slab_middle_A": {"Hg": -0.55}}, "structure": {"cell": {"a": 13.102, "b": 7.596, "c": 7.195}, "sites": [["Hg", "8b", 0.1584, 0.1696, 0], ["Be", "4a", 0, 0.3459, 0.494], ["Te", "4a", 0, 0.3686, 0.8377], ["Te", "8b", 0.1506, 0.1866, 0.391]], "relaxed_in": "r²SCAN+rVV10", "starting_structure": "a calculated one from the Open Quantum Materials Database", "slab": {"atoms": 36, "thickness_A": 19.7, "surface_cell": {"a": 7.19, "b": 7.6, "gamma": 90.0}}}, "ground_state": {"method": "r²SCAN+rVV10", "program": "dft", "energy_above_hull_meV_per_atom": 13, "magnetic_order": "none"}, "notes_on_the_results": {"notes": ["The values leave out spin–orbit coupling, which takes the crystal's gap from 0.81 to 0.56 eV, and can move both band edges."]}, "run_times": {"this_property": ["The learned potential PET-OMat, first guess at the structure, which DFT may not use (12 atoms): 10 s on 4 vCPUs (AMD EPYC).", "The learned potential PET-OMat, screening and relaxations of candidate slabs, 3 runs (at most 128 atoms): from 80 s (1 face) to 6.6 min (12 faces) on 16 vCPUs (AMD EPYC), summing to 9.4 min.", "r²SCAN+rVV10 relaxation in a fixed cell, 8 runs (cell with vacuum): from 45 s (24 atoms, 12 k-points, 6 steps) to 2.1 min (60 atoms, 8 k-points, 6 steps) on 16 vCPUs, summing to 9.1 min.", "r²SCAN+rVV10 single point, 12 runs (cell with vacuum): from 16 s (24 atoms, 9 k-points) to 1.7 min (60 atoms, 12 k-points) on 16 vCPUs, summing to 7.2 min.", "r²SCAN+rVV10 single point, 4 runs: from 36 s (12 atoms, 108 k-points) to 50 s (24 atoms, 9 k-points, cell with vacuum) on 4 vCPUs (AMD EPYC), summing to 3.0 min.", "r²SCAN+rVV10 single point with band energies, 4 runs (cell with vacuum): from 61 s (36 atoms, 16 k-points, bands at 16 k-points) to 2.4 min (60 atoms, 12 k-points, bands at 14 k-points) on 16 vCPUs (AMD EPYC), summing to 6.1 min.", "r²SCAN+rVV10 single point with band energies, 2 runs (12 atoms, bands at 1 k-point): 21 s (48 k-points) and 23 s (64 k-points) on 4 vCPUs (AMD EPYC).", "HSE06 single point with band energies (12 atoms, 48 k-points, bands at 1 k-point): 55 s on 16 vCPUs (AMD EPYC).", "HSE06 single point, 4 runs (cell with vacuum): from 10 min (24 atoms, 9 k-points) to 26 min (36 atoms, 6 k-points) on 16 vCPUs, summing to 61 min.", "Together these used 25 vCPU-hours.", "These runs were for 4 cuts of its faces together."]}}